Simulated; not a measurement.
{"step": "SiH3N(CH3)2* → N(CH3)2* + SiH3*", "face": "MnP-type RhSi(011)", "about": "Part of a network of reactions for the thermal atomic layer deposition of RhSi on itself. The slab was cut from the crystal at rev-vdW-DF2's lattice (a = 5.570, b = 3.107, c = 6.393 Å), and is 7.0 Å thick, with its lowest 50% of atoms held and Si outermost. In rev-vdW-DF2 it had the lowest surface energy of 38 endings of 9 low-index faces that aren't polar, each in its smallest cell, at chemical potentials midway between those of the film's equilibria with its two neighbouring solids. In rev-vdW-DF2's tests of this slab with Cl, CO and an adatom, a finer k-mesh than the energies' moved an energy of adsorption by up to 0.02 eV (1.2%), and more held layers by 0.05 eV (3.8%), where the percentages are of those energies' mean size. The film is taken to be this form of the crystal, though it may grow in another, or be amorphous.", "method": "Plane-wave PAW DFT in our DFT code. rev-vdW-DF2 made the structures and vibrations, from starts that learned potentials proposed, and r²SCAN+rVV10, optB88-vdW and RPBE are single points on those structures. optB88-vdW is close kin to rev-vdW-DF2, so their agreement shows little. RPBE has no dispersion, so it binds large fragments too weakly, to the slab and to each other. A star marks what is adsorbed. Energies are electronic, with no zero-point energy unless they say so. PET-MAD ran with D3 dispersion. The slab is Rh48Si48, with its lowest 48 atoms held, in a cell of 1.58 nm² by 25 Å, with a dipole correction. Its k-mesh is 2×2 shifted for structures and 2×2 shifted for energies, which are extrapolated from a Gaussian smearing of 0.2 eV. Each energy had a search for lower electronic states. rev-vdW-DF2's also tested for a magnet, and the other methods have spin only where it found one. In a bond or a structure the slab's atoms are marked (s) and the layer's (l), and z is from the slab's highest atom under the layer alone. Atoms count as bonded within 1.22 times the sum of their covalent radii plus 0.1 Å, and hollows of different stacking aren't told apart. Wavenumbers are with the slab held still, so by the reduced mass the stretch of a bond to one of its atoms is too low, by up to about half where that atom is much the lighter. The layer is held still too, so the stretch of a heavy atom's bond to one of its light atoms can be several times too low. The layer's copies are spectators, and whatever the equation names is added to them. Every structure has that same count, which stay whole on the slab but are arranged anew, and its energy is taken against the layer alone, as its own search arranged it, which needn't be the lowest way. What is added can squeeze the spectators into the rest of a small cell, which can cost more than on a wide face at this coverage. Only a metal atom that is added, bare or in a complex, may bond to spectators, and not if one of its ligands is their like. Any other bond to one counts as another species, and so as another step. Whether such a layer would form, or last at a process's temperature, isn't tested here. Each reactant and product is at its lowest found, in a cell of its own with the whole layer. But SiH3N(CH3)2* was sought by landing the free molecule, so a lower form may lie behind a barrier. A path may pass through such a form, and the values still count from the given one.", "the_layer_alone_in_rev-vdW-DF2": {"copies_by_their_bonds": {"F to 1 Si": 13, "F to 1 Rh and 1 Si": 3}, "it_rebuilds_the_face": "It moves atoms of the slab by up to about 1.8 Å."}, "search": "The learned potential PET-MAD began 18 scans and 40 guesses with the bonds half made, tried tops in 112 further arrangements of the spectators, and refined the lowest. Another search began from a low pose of SiH3N(CH3)2* that DFT had relaxed, and DFT also tried pulling that apart. DFT tried only the lowest few paths, and a lower one may exist. Moves between sites, of the spectators too, are taken to be faster than the step.", "known_errors": ["Against 15 barriers of small molecules on Ru, Rh, Ir and NiAl, derived from measurements (three are those of functionals that match molecular beams, one of them RPBE), the mean absolute error was 0.41 eV (46% of the mean size) in rev-vdW-DF2, 0.50 (55%) in r²SCAN+rVV10, 0.35 (39%) in optB88-vdW and 0.16 (18%) in RPBE. On average rev-vdW-DF2 put the 7 from the gas 0.56 eV (77%) too low, the 5 splittings on the surface 0.29 eV (31%) too low and the 3 recombinations 0.28 eV (22%) too high. In rev-vdW-DF2, 29 differences between them of over 0.2 eV (0.87 on average) were 58% off, and 86% had the right sign. So rev-vdW-DF2 missed our pass mark (0.2 eV and 25%, with differences under 50% off and 85% right in sign). RPBE met it. Trends between faces are barely tested. No measured case had a halogen, a precursor or a large ligand, or was on Mo or a silicide.", "That check is of clean faces. Among spectators only two values were checked, water's binding among O on Ru and CO's barrier to burning among O on Rh (with 0.44 of a layer, against the measured 0.5), and the mean absolute error was 0.18 eV (20% of the mean size) in rev-vdW-DF2, 0.33 (37%) in r²SCAN+rVV10, 0.18 (21%) in optB88-vdW and 0.27 (30%) in RPBE. These are too few for a pass.", "A lower arrangement may exist. A fragment that is no step's reactant has seldom had such a start.", "Of 161 random states and tops on covered faces, a search twice as long from another seed found one lower by over 0.1 eV for 29 (18%), by 1.12 eV at most, and only a higher one for 25. It found one for 1 of the 2 that had none.", "In 14 random cases with no spin in the narrower cells, VASP's r²SCAN+rVV10 gave the saddles' heights over their two ends within 0.008 eV of this program's on average (1.0% of their mean size), and 0.04 eV at worst."], "outcome": "On the lowest proposed path DFT couldn't converge this step's saddle, so the barrier is only an estimate, which may be too high or too low. The top is no stationary point: DFT relaxed it with its reacting coordinates held where PET-MAD's path was highest, and with springs on any other bond within the adsorbate that was about to part. ", "top_above_the_reactants_eV": {"clean": {"rev-vdW-DF2": 0.69, "r²SCAN+rVV10": 0.78, "optB88-vdW": 0.63, "RPBE": 0.73}}, "top_above_the_free_molecule_eV": {"clean": {"rev-vdW-DF2": -1.07, "r²SCAN+rVV10": -1.2, "optB88-vdW": -1.07, "RPBE": 0.11}}, "in_rev-vdW-DF2": {"apart": {"SiH3N(CH3)2*": "H to 1 Rh", "SiH3*": "Si to 2 Rh; H to 1 Rh"}, "at_the_top": {"bonds_to_the_slab_Å": {"N5–Si(s)": [1.8], "Si10–Rh(s)": [2.37], "Si10–Si(s)": [2.79], "H12–Rh(s)": [1.81, 1.83]}, "own_bonds_Å": {"C1–N5": 1.48, "N5–C6": 1.48, "N5–Si10": 2.35, "Si10–H11": 1.49, "Si10–H12": 1.78, "Si10–H13": 1.48}, "bader_charge_e": 0.05, "bader_charges_e": {"C1": 0.3, "N5": -1.42, "C6": 0.3, "Si10": 2.03}, "work_function_eV": {"the_layer_alone": 6.71, "with_it": 5.44}, "wavenumbers_cm-1": "63 80 111 133 186 224 235 281 290 304 377 418 502 508 545 768 892 896 974 1022 1084 1114 1138 1231 1268 1401 1425 1433 1441 1453 1460 2153 2220 2939 2946 3009 3012 3051 3082", "to_the_nearest_spectators_Å": ["H4–F(l) 2.16", "N5–F(l) 2.64", "N5–F(l) 2.64"], "structure_Å": "C1 0.00 0.00 2.67; H2 -0.06 1.04 3.02; H3 0.07 -0.68 3.53; H4 -0.90 -0.23 2.10; N5 1.21 -0.16 1.83; C6 2.44 0.16 2.60; H7 3.34 -0.02 2.00; H8 2.42 1.21 2.91; H9 2.47 -0.48 3.49; Si10 1.47 -2.25 0.80; H11 0.44 -3.11 1.45; H12 2.47 -2.29 -0.68; H13 2.76 -2.38 1.51; Si(s) 1.11 0.44 0.13; Rh(s) 1.08 -1.34 -1.35; Rh(s) 3.59 -2.51 -2.11; F(l) -1.73 -1.54 0.58; F(l) 2.54 1.28 0.06; F(l) 0.02 1.62 0.28"}}, "notes": ["SiH3N(CH3)2* is bound differently on the clean face (N to 1 Si; Si to 1 Rh and 1 Si; H to 1 Rh), so the two faces' values are of unlike states.", "Past the top further bonds part, to give N(CH3)2* + SiH2* + H*, so the path doesn't end at the equation's products."], "doubts": ["The barrier to getting through the layer from the gas has no estimate here, and may be what limits this step.", "Some of these results are doubtful; see the notes after them."], "notes_on_the_results": {"doubts": ["SiH3N(CH3)2*, with the layer, moves an atom of the slab by about 1.62 Å, so it doesn't simply lie on the face as that was cut.", "On PET-MAD 26 of 112 starts of SiH3N(CH3)2* broke up, so it may split where it reaches the slab, as most of those starts put it in a ready hole in the layer. Its state is only the lowest that stayed whole.", "In rev-vdW-DF2 1 of 5 starts of SiH3N(CH3)2* on the clean face didn't stay as they were. The lowest of those became SiH2N(CH3)2* + H*, 0.16 eV below the given state, which may be short-lived.", "On PET-MAD 15 of 112 starts of SiH3N(CH3)2* on the clean face broke up, so it may split as it lands. Its state is only the lowest that stayed whole.", "SiH3*, with the layer, moves an atom of the slab by about 2.34 Å, so it doesn't simply lie on the face as that was cut.", "The top, with the layer, moves an atom of the slab by about 1.72 Å, so it doesn't simply lie on the face as that was cut."]}, "run_times": ["a search for a fragment's layers with the learned potential PET-MAD (128 atoms): 7,575 s on 16 vCPUs (AMD EPYC).", "anneals by molecular dynamics, and relaxations with a learned potential, and not DFT (112 atoms): 118 s on one shared H100.", "relaxations with a learned potential, and not DFT (112 atoms): 3 s on one shared H100.", "rev-vdW-DF2 relaxation of a slab in our DFT code, 5 runs (112 atoms): 119 to 319 s each on 16 vCPUs (AMD EPYC, Intel Xeon).", "rev-vdW-DF2 single point on a slab in our DFT code, with a search for lower electronic states, 6 runs (112 to 125 atoms): 35 to 913 s each on 16 vCPUs (AMD EPYC, Intel Xeon).", "a search for a fragment's poses with the learned potential PET-MAD (109 atoms): 950 s on 16 vCPUs (AMD EPYC).", "a search for a step's saddles with the learned potential PET-MAD, 3 runs (109 to 125 atoms): 2,561 to 5,535 s each on 16 vCPUs (AMD EPYC, Intel Xeon).", "a search for a fragment's poses among spectators with the learned potential PET-MAD (125 atoms): 2,461 s on 16 vCPUs (AMD EPYC).", "rev-vdW-DF2 search for a saddle and its ends in our DFT code, with the learned potential PET-MAD choosing the steps, 3 runs (125 atoms): 2,567 to 21,434 s each on 16 vCPUs (AMD EPYC, Intel Xeon).", "r²SCAN+rVV10 single point on a slab in our DFT code, with a search for lower electronic states, 3 runs (112 to 125 atoms): 165 to 307 s each on 16 vCPUs (AMD EPYC, Intel Xeon).", "optB88-vdW single point on a slab in our DFT code, with a search for lower electronic states, 3 runs (112 to 125 atoms): 73 to 151 s each on 16 vCPUs (Intel Xeon).", "RPBE single point on a slab in our DFT code, with a search for lower electronic states, 3 runs (112 to 125 atoms): 32 to 101 s each on 16 vCPUs (AMD EPYC, Intel Xeon).", "rev-vdW-DF2 force constants of an adsorbate by finite differences in our DFT code, 3 runs (125 atoms): 1,022 to 2,073 s each on 16 vCPUs (Intel Xeon)."]}